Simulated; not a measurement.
{"formula": "Rb3MnBr7", "space_group": "P4/mbm", "property": "orbital make-up of the electronic states", "method": {"name": "r²SCAN+U+rVV10 (U = 1.7 eV on Mn), with Löwdin's projections of the states", "program": "our DFT code", "known_error": "In our tests on eleven compounds of Cr to Ni, VASP's U, which acts on other orbitals than our DFT code's, gave the d states 1 to 9 points more of the valence edge, in one made the lowest empty state another band's, and moved the d states' centre up by up to 0.4 eV and the anion's p down by up to 0.6 in the five where those were compared, while another choice of orbitals often changes a share by 10 to 60% of itself."}, "notes": ["Our DFT code projects the states on free atoms' orbitals, made orthogonal by Löwdin's method, and our own script averages over energy, so counts and shares are approximate.", "A shell's centre is the mean energy of the middle 80% of its filled states, over all its element's atoms, and its marks are the means around their 10% and 90% points. Its count includes its share of the bonds, so a formally empty shell has one too.", "Energies are from the valence-band top, and states are counted down to −12 eV, or −17 for Rb 4p and Br 4p. A shell may have gaps between its marks, so its centre is a mean and needn't be a level. Weight in a distant band can pull a mark far out, and the centre too.", "The U lowers the filled states of the shell that it acts on and raises the empty ones, so these figures depend on its size.", "The shares of the highest filled and the lowest empty state are means over any states that are degenerate with them. Those within 0.3 eV can differ, since a flatter band nearby can outweigh that state.", "The rest of the states lies in shells that aren't named, such as most elements' outer s, or in no orbital, as between the atoms. Most metals' empty p shells aren't projected on, so their neighbours' counts and shares take in part of that weight.", "These states are calculated without spin–orbit coupling, which would split Br 4p and Rb 4p.", "The remaining notes are on the crystal's structure and ground state.", "In our tests on five chlorides and bromides, the gap in r²SCAN with a U was up to 1.5 eV too narrow.", "r²SCAN+U+rVV10 can choose the wrong magnetic order, or give one to a crystal that really has none."], "caution": "The crystal's structure or ground state is in some doubt; see the notes after the results.", "structure": {"cell": {"a": 10.108, "c": 7.186}, "sites": [["Rb", "2a", 0, 0, 0], ["Rb", "4h", 0.1735, 0.6735, 0.5], ["Mn", "2d", 0, 0.5, 0], ["Br", "2b", 0, 0, 0.5], ["Br", "4g", 0.1725, 0.6725, 0], ["Br", "8k", 0.3795, 0.8795, 0.2465]], "relaxed_in": "r²SCAN+U+rVV10 (U = 1.7 eV on Mn)", "starting_structure": "a calculated one from the Alexandria database"}, "values": {"filled_shells": {"Rb 4p": {"electrons_per_atom": 6.0, "centre_eV": -9.5, "lower_mark_eV": -9.7, "upper_mark_eV": -9.4}, "Mn 3d": {"electrons_per_atom": 5.2, "centre_eV": -4.19, "lower_mark_eV": -4.8, "upper_mark_eV": -2.1}, "Br 4p": {"electrons_per_atom": 5.5, "centre_eV": -1.57, "lower_mark_eV": -3.5, "upper_mark_eV": -0.3}}, "shares_within_0.3_eV_of_the_valence_band_top_percent": {"Br 4p": 99, "the rest": 1}, "shares_within_0.3_eV_of_the_conduction_band_bottom_percent": {"Br 4p": 72, "Mn 3d": 25, "the rest": 3}, "shares_of_the_highest_filled_state_percent": {"Br 4p": 100}, "shares_of_the_lowest_empty_state_percent": {"Br 4p": 71, "Mn 3d": 25, "the rest": 4}, "other_spins_edge_below_the_valence_band_top_eV": 0.06, "other_spins_edge_above_the_conduction_band_bottom_eV": 2.37, "top_and_bottom_have_opposite_spins": false}, "ground_state": {"method": "r²SCAN+U+rVV10", "program": "our DFT code", "energy_above_hull_meV_per_atom": 76, "magnetic_order": "ferromagnetic"}, "notes_on_the_results": {"notes": ["The highest energy at which Rb 4p holds most of the states is −9.34 eV, and the next band begins 4.50 eV above that.", "The remaining notes are on the crystal's structure and ground state.", "The electrons with a U may settle in several states, and this is the lowest that a search found in this cell."]}, "run_times": {"this_property": ["Our DFT code, r²SCAN+U+rVV10 single point with density of states (22 atoms, 36 k-points, 288-point k-mesh for the density of states, spin-polarised): 2.2 min on 16 vCPUs (Intel Xeon)."]}}